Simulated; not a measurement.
{"formula": "AlIrO4", "space_group": "Cmmm", "property": "plasma frequency and Fermi velocity", "method": {"name": "r²SCAN", "program": "The DFT code and BoltzTraP2 26.3.1", "known_error": "In our tests on 28 metals, its plasma frequencies missed the measured ones by 13% in the median and were mostly too high, most of all in the magnets Fe and FeSn, at 1.7 and 2.6 times the measured."}, "notes": ["BoltzTraP2 interpolated the bands from 5335 irreducible k-points. The sums over the Fermi surface are at 300 K, without spin–orbit coupling. The plasma frequency is Drude's, unscreened. All electrons are taken to have one mean free path λ, which isn't calculated. Correlations that make electrons heavier are left out.", "These are the figures of the magnetic order that is given, and can change much with that order.", "The remaining notes are on the crystal's structure and ground state.", "The ground state's two gaps alone don't show whether spin–orbit coupling has inverted the bands.", "Without a U, r²SCAN can turn an insulating oxide or halide with moments into a metal.", "The magnetic orders were compared without spin–orbit coupling, which is strong on Ir, and can change which is lowest.", "r²SCAN can give a metal moments that are too large, or that the real one lacks, and can choose the wrong order."], "caution": "Some of these results are doubtful; see the notes after them.", "structure": {"cell": {"a": 6.226, "b": 6.291, "c": 3.018}, "sites": [["Al", "2a", 0, 0, 0], ["Ir", "2c", 0.5, 0, 0.5], ["O", "4h", 0.1907, 0, 0.5], ["O", "4i", 0, 0.3019, 0]], "relaxed_in": "r²SCAN", "starting_structure": "a calculated one, made by putting other elements into a structure from the Materials Project or the Crystallography Open Database and relaxing it with the learned potential PET-OMat"}, "values": {"plasma_frequency_eV": 0.4, "rms_fermi_velocity_1e5_m_per_s": 1.69, "resistivity_times_mean_free_path_1e-16_ohm_m2": 530, "lowest_plasma_frequency_eV": 0.29, "highest_plasma_frequency_eV": 0.56, "resistivity_times_mean_free_path_along_best_axis_1e-16_ohm_m2": 286, "resistivity_times_mean_free_path_along_worst_axis_1e-16_ohm_m2": 980}, "ground_state": {"method": "r²SCAN", "program": "dft", "energy_above_hull_meV_per_atom": 41, "magnetic_order": "antiferromagnetic"}, "notes_on_the_results": {"notes": ["The plasma frequency is 0.56 eV along b, 0.29 along c and 0.29 along a, with a root mean square of 0.40. On their own k-mesh, these sums have 0.021 states per eV and atom at the Fermi level.", "The resistivity times λ is 286 × 10⁻¹⁶ Ω m² along b, 873 along c and 980 along a, with a harmonic mean of 530.", "In this method it has few carriers, whose number rests on a slight overlap of the bands, so these figures are only rough.", "The remaining notes are on the crystal's structure and ground state.", "The crystal lies 41 meV per atom above another structure of this formula, one from Alexandria in space group I4_1md.", "By the formula's charges, its Ir has four 5d electrons, and in an octahedron spin–orbit coupling usually leaves such an ion with no moment (J = 0). So the real crystal may well have no moments on Ir, and no order of them. In our tests K₂OsBr₆ and Ba₂YIrO₆ kept their moments even with the coupling, though both are really non-magnetic (Warzanowski et al., doi:10.1103/PhysRevB.108.125120, 2023; and Hammerath et al., arXiv:1707.06027, 2017)."]}, "run_times": {"this_property": ["r²SCAN single point with band energies, 16 runs (12 atoms, 720 k-points, spin-polarised): from 14 s (bands at 320 k-points) to 32 s (bands at 889 k-points) on 16 vCPUs (AMD EPYC), summing to 5.6 min.", "BoltzTraP2, band interpolation and Boltzmann transport, 4 runs (12 atoms): from 3 s (8 bands, 123 irreducible k-points) to 19 s (10 bands, 1,928 irreducible k-points) on 4 vCPUs (AMD EPYC), summing to 31 s.", "BoltzTraP2, band interpolation and Boltzmann transport (12 atoms, 10 bands, 5,335 irreducible k-points): 1.8 min on 32 vCPUs (AMD EPYC).", "Together these used 2.5 vCPU-hours."]}}